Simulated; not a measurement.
{"formula": "GaAlTeS", "space_group": "P3m1", "property": "dielectric response", "method": {"name": "r²SCAN perturbation theory for the field, and r²SCAN+rVV10 finite displacements for the vibrations, at 0 K", "program": "dft", "known_error": "In our tests against measurements, in r²SCAN, electronic permittivities of main-group and closed-shell compounds were typically 4% too high (65 crystals), and static ones under 20 were 4% off (85, mostly measured at room temperature)."}, "notes": ["In our tests on crystals that have gaps under 1.5 eV and no Pb or Bi, the electronic permittivity was up to 40% off.", "The indices and the reflectance, at normal incidence, hold well below the gap and above the vibrations, and the polarisability is by Clausius and Mossotti's relation. A single permittivity is a mean over directions, and the single index and the reflectance follow from the mean electronic permittivity. The principal indices are listed lowest first, and the birefringence is their spread.", "Tensors have x along a and y in the plane of a and b, and a Born tensor is that of the atom at its site's listed position, with a row for each direction of the field.", "The listed frequencies are harmonic, at Γ and transverse, with each degenerate set given once. Stability away from Γ wasn't calculated.", "The static permittivity is for a cell that keeps its shape, so it leaves out any part from a piezoelectric strain.", "The values leave out spin–orbit coupling.", "The remaining notes are on the crystal's structure and ground state.", "The gap in r²SCAN+rVV10 is typically 20 to 30% too narrow, by our tests.", "With spin–orbit coupling a gap in r²SCAN+rVV10 is usually too narrow, so it needn't be nearer the real one than the gap without."], "caution": "Some of these results are doubtful; see the notes after them.", "structure": {"cell": {"a": 3.842, "c": 8.163}, "sites": [["Ga", "1a", 0, 0, 0], ["Al", "1a", 0, 0, 0.3016], ["Te", "1b", "1/3", "2/3", 0.8325], ["S", "1c", "2/3", "1/3", 0.4104]], "relaxed_in": "r²SCAN+rVV10", "starting_structure": "a calculated one from the Alexandria database"}, "values": {"static_permittivity": 8.88, "electronic_permittivity": 6.82, "ionic_permittivity": 2.05, "refractive_index": 2.61, "principal_refractive_indices": [2.311, 2.75, 2.75], "birefringence": 0.439, "reflectance_below_the_gap": 0.199, "electronic_polarisability_Å3_per_formula_unit": 16.4, "static_permittivity_tensor": [[10.4, 0, 0], [0, 10.4, 0], [0, 0, 5.88]], "electronic_permittivity_tensor": [[7.56, 0, 0], [0, 7.56, 0], [0, 0, 5.34]], "born_charges_e": [{"site": "Ga", "mean": 1.37, "tensor": [[1.86, 0, 0], [0, 1.86, 0], [0, 0, 0.39]]}, {"site": "Al", "mean": 2.1, "tensor": [[2.44, 0, 0], [0, 2.44, 0], [0, 0, 1.42]]}, {"site": "Te", "mean": -1.44, "tensor": [[-1.83, 0, 0], [0, -1.83, 0], [0, 0, -0.65]]}, {"site": "S", "mean": -2.04, "tensor": [[-2.48, 0, 0], [0, -2.48, 0], [0, 0, -1.16]]}], "infrared_active_frequencies_cm-1": [73, 152, 193, 248, 321, 403], "permittivity_that_each_adds": [0.0, 0.0, 0.6, 0.1, 1.28, 0.08], "other_optical_frequencies_cm-1": [], "highest_polar_longitudinal_frequency_cm-1": 413}, "ground_state": {"method": "r²SCAN+rVV10", "program": "dft", "energy_above_hull_meV_per_atom": 107, "magnetic_order": "none"}, "notes_on_the_results": {"notes": ["The least direct gap is only 1.32 eV in r²SCAN+rVV10, whose gaps are usually too narrow, so the electronic permittivity and the figures that grow with it may be too large. In our tests r²SCAN's ε∞ was 7% above measurement in GaAs, but 29% in Cu₂O, whose band edge has d states.", "Of the 2.05 that the ions add to the mean permittivity, 1.28 comes from the vibration at 321 cm⁻¹ (kinetic energy 55% Al and 45% S) and 0.60 from that at 193 cm⁻¹ (65% Ga and 35% Te). The polar vibrations' mean frequency, weighted by what each adds and taken over inverse squares, is 259 cm⁻¹.", "The lowest optical vibration's kinetic energy is 42% S, 35% Al and 16% Te, and the highest one's 72% Al, 14% S and 13% Ga."]}, "run_times": {"this_property": ["r²SCAN+rVV10 finite-difference Γ-point phonons with their ground state (4 atoms, 243 k-points): 30 s on 16 vCPUs (Intel Xeon).", "r²SCAN DFPT permittivity and Born charges with their ground state (4 atoms, 243 k-points, further k-points of its own for the field's response): 36 s on 4 vCPUs (AMD EPYC).", "Together these used 10 vCPU-minutes."]}}